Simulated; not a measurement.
{"material": "amorphous SiO₂/largely crystalline HfO₂ with an oxide layer of 75% Lu and 25% Sn", "family": "dipole layers between amorphous silica and largely crystalline hafnia", "design": {"dopant": "Sn", "codopant": "Lu", "share": 75}, "added_cations_1e14_per_cm2": {"Lu": 5.44, "Sn": 1.81}, "method": "Learned potentials made this structure. NEP89 quenched the two films, and PET-MAD relaxed them, and then, with every mass set to 25 u, melted the middle of the stack at 5000 K, held it at 3200 K for 4.5 ps, cooled it to 1400 K in 9 ps and then to 100 K, and relaxed it. r²SCAN at 500 eV (PAW, Γ point, dipole correction) then relaxed it for up to 12 steps, towards 0.12 eV/Å. Atoms tagged 0 stayed where the potentials put them, and those tagged 2 moved as one body. The undoped stacks' and crystalline oxides' values were calculated beforehand in the DFT code, with the same PAW files. A threshold shift is the vacuum step of a blank, which is the same stack with a layer of HfO₂, less this stack's.", "check_against_measurements": "This method missed its check: for six elements, differences between mean shifts were 0.32 V off, where 0.25 was allowed and predicting no change gives 0.44. That supports a large change's direction, and not its size. The other quantities are unchecked. No measured shift was compared for Lu. No measured shift was compared for Sn.", "limits": "There is no silicon channel, gate metal or fixed charge, and the layer was put at the interface by hand. The potentials have no explicit long-range electrostatics. PET-MAD's energies favour large dipoles more than r²SCAN's do, so it probably exaggerates differences between layers. The slab's free faces can set its gap. The melt's height is fixed by an assumed volume for each oxide, which the added thickness mostly repeats.", "note": "This is one small glass. Its step scatters from glass to glass by 0.6 to 1.2 V, depending on the layer, so only the mean of many is a prediction. A state's shares are as the DFT code divides it among the atoms, and another division would give other shares.", "zero_of_the_shifts": "The blank only adds HfO₂ to HfO₂, which should shift nothing, yet its vacuum step lies 0.26 ± 0.05 V from that of the stack with no layer, for an unknown cause. So the zero of these shifts is unsure by about that much, and those from the blank were mostly more negative than the measured ones.", "threshold_shift_of_all_cells_V": {"mean": -0.332, "standard_error": 0.072, "cells": 120, "mean_from_the_stack_with_no_layer": -0.061}, "r2SCAN": {"vacuum_step_hafnia_less_silica_eV": -1.572, "slab_gap_eV": 3.453, "highest_filled_state_shares": {"O": 0.9, "Si": 0.02, "Hf": 0.0, "Lu": 0.08, "Sn": 0.0}, "lowest_empty_state_shares": {"O": 0.53, "Si": 0.05, "Hf": 0.02, "Lu": 0.03, "Sn": 0.36}, "threshold_shift_V": -0.431, "largest_force_left_eV_per_angstrom": 0.089, "dopants": {"Lu": {"effective_coordination_number": 5.44, "oxygen_bond_angstrom": 2.238, "share_of_its_oxygens_on_Si": 0.65, "share_of_its_oxygens_on_Hf": 0.46}, "Sn": {"effective_coordination_number": 5.44, "oxygen_bond_angstrom": 2.062, "share_of_its_oxygens_on_Si": 0.18, "share_of_its_oxygens_on_Hf": 0.73}}, "Si_O_Si_bridges": 38, "oxygens_on_one_Si": 20, "O_O_bonds": 0}, "structure_from_the_learned_potentials": {"cell_angstrom": [10.5, 10.5, 30.0], "elements": "O O Si O Si Si Si O O O O Si O O O O O O O Si O Si O Si O Si Si O O Si O Si O O O O O Si O O Si O Si Si O O Si O O O O Si Si O O O Si O Si O O O O O O O O Si O Si Si O Hf O O Hf O Hf O O Hf O Hf O O O O O Hf Hf O O Hf O O O O Hf O O Hf O O O O O O O Hf Hf O O O O Hf O Hf O Hf Hf O O Hf Hf Hf O O Hf O O Hf O Hf O O O O Hf O Hf O O O O O Lu O O Sn Lu Lu O O O O O O O O O Lu O Lu Lu Sn", "tags": "011100011011011010010101011011011011110001000101111110110001100010011101221111111222212112211211212112111122122121222221122211212222211122112121111111111111111111111", "positions_angstrom": [[1.367, 3.552, 9.336], [1.359, 5.023, 11.297], [6.964, 4.741, 9.868], [1.428, 0.438, 17.202], [2.68, 0.043, 7.541], [1.785, 3.06, 7.84], [7.221, 2.867, 6.225], [4.736, 5.758, 13.143], [8.828, 9.033, 11.357], [1.906, 1.447, 7.773], [6.29, 9.689, 11.802], [3.737, 6.92, 13.703], [5.672, 4.278, 8.928], [4.523, 4.254, 17.156], [3.895, 8.641, 11.007], [3.459, 10.0, 8.887], [2.274, 6.856, 13.072], [0.466, 3.497, 6.915], [2.461, 7.602, 8.867], [8.56, 2.507, 11.409], [6.526, 1.433, 5.824], [0.998, 6.131, 12.383], [8.234, 2.994, 7.577], [7.623, 10.012, 10.851], [9.153, 5.465, 6.847], [6.366, 5.871, 12.812], [7.745, 1.825, 14.359], [6.089, 9.77, 7.058], [8.194, 0.992, 10.994], [4.673, 9.433, 12.203], [8.081, 5.749, 9.166], [10.493, 8.931, 11.212], [10.101, 2.928, 11.217], [5.876, 3.805, 6.438], [1.873, 3.381, 17.628], [0.181, 7.346, 11.681], [6.446, 5.453, 11.244], [1.137, 3.442, 10.922], [10.291, 7.312, 8.16], [7.688, 7.738, 7.636], [4.943, 3.433, 7.749], [8.154, 2.638, 12.976], [8.811, 6.591, 7.968], [9.366, 3.856, 6.695], [3.839, 0.305, 6.394], [4.069, 0.285, 12.806], [5.399, 0.698, 6.79], [2.122, 2.482, 11.697], [0.257, 5.188, 13.565], [8.783, 7.465, 15.077], [4.452, 8.335, 13.402], [3.444, 2.986, 17.359], [1.159, 4.037, 14.534], [5.242, 8.067, 8.848], [7.058, 7.317, 12.915], [3.135, 9.716, 19.244], [3.756, 8.474, 9.419], [8.5, 3.417, 5.306], [6.584, 8.789, 8.225], [0.235, 4.387, 15.856], [3.757, 6.648, 15.306], [1.533, 9.385, 7.245], [3.312, 3.668, 7.538], [7.314, 9.8, 9.274], [6.855, 4.898, 14.042], [0.505, 9.265, 9.638], [5.182, 1.82, 7.98], [3.211, 7.109, 16.776], [7.682, 3.42, 10.422], [1.774, 9.714, 16.149], [1.046, 8.33, 8.424], [0.705, 9.956, 12.188], [8.448, 9.672, 23.16], [4.95, 0.607, 24.687], [0.89, 2.411, 14.456], [1.292, 0.127, 19.244], [4.812, 6.912, 20.483], [5.134, 5.391, 19.024], [10.127, 6.71, 18.787], [4.913, 1.695, 20.847], [10.154, 2.781, 20.51], [10.196, 5.54, 22.879], [1.444, 4.421, 23.164], [3.198, 0.284, 22.876], [3.197, 5.531, 22.869], [1.366, 9.379, 21.052], [10.198, 0.289, 22.868], [3.757, 2.211, 15.964], [1.316, 5.257, 18.938], [6.698, 7.007, 24.261], [1.446, 0.606, 24.688], [3.233, 4.72, 19.38], [4.98, 0.31, 19.313], [1.444, 3.048, 24.638], [6.804, 4.162, 18.999], [3.796, 2.074, 18.687], [4.943, 3.049, 24.642], [9.559, 7.797, 16.992], [3.196, 3.005, 22.682], [4.924, 9.422, 21.074], [6.751, 2.771, 20.561], [8.445, 5.86, 24.694], [8.475, 9.354, 20.975], [1.326, 4.152, 20.943], [1.63, 6.906, 20.283], [8.515, 1.557, 20.829], [10.197, 8.263, 22.681], [6.697, 8.261, 22.678], [6.676, 7.923, 20.615], [10.198, 7.01, 24.266], [4.948, 5.858, 24.683], [8.482, 6.823, 20.728], [10.198, 3.013, 22.68], [8.486, 4.116, 20.979], [3.198, 7.004, 24.257], [3.198, 8.257, 22.673], [10.199, 1.756, 24.262], [6.699, 0.288, 22.87], [6.698, 1.754, 24.266], [3.27, 3.019, 20.564], [8.604, 2.629, 15.528], [8.449, 0.606, 24.688], [1.447, 9.671, 23.16], [3.198, 1.754, 24.266], [10.251, 7.93, 20.552], [5.077, 4.199, 20.956], [8.447, 8.301, 24.634], [3.211, 8.202, 20.621], [4.947, 8.299, 24.631], [8.45, 3.048, 24.636], [4.947, 4.416, 23.163], [6.698, 5.536, 22.872], [8.448, 4.423, 23.166], [10.251, 9.295, 19.045], [5.068, 10.36, 17.318], [6.787, 1.359, 19.041], [1.45, 8.3, 24.632], [4.949, 9.67, 23.16], [8.535, 5.856, 17.036], [8.39, 0.093, 19.327], [1.45, 5.859, 24.69], [10.003, 1.382, 18.764], [6.692, 3.009, 22.685], [1.953, 6.314, 17.348], [8.25, 9.156, 17.414], [6.16, 8.521, 17.28], [2.472, 10.393, 14.882], [6.553, 9.377, 19.25], [7.672, 8.797, 14.085], [8.78, 5.029, 15.121], [0.099, 2.369, 16.674], [4.518, 6.997, 17.737], [6.133, 9.135, 15.245], [8.205, 0.233, 14.142], [2.727, 4.308, 14.429], [10.055, 4.082, 18.881], [2.927, 8.694, 16.686], [6.781, 6.753, 18.866], [6.118, 1.984, 14.636], [0.454, 8.81, 16.026], [4.762, 3.934, 14.936], [1.547, 1.69, 20.453], [1.899, 0.919, 13.035], [4.684, 0.345, 15.248], [8.432, 5.429, 19.108]]}, "structure_after_r2SCAN": {"cell_angstrom": [10.5, 10.5, 30.0], "elements": "O O Si O Si Si Si O O O O Si O O O O O O O Si O Si O Si O Si Si O O Si O Si O O O O O Si O O Si O Si Si O O Si O O O O Si Si O O O Si O Si O O O O O O O O Si O Si Si O Hf O O Hf O Hf O O Hf O Hf O O O O O Hf Hf O O Hf O O O O Hf O O Hf O O O O O O O Hf Hf O O O O Hf O Hf O Hf Hf O O Hf Hf Hf O O Hf O O Hf O Hf O O O O Hf O Hf O O O O O Lu O O Sn Lu Lu O O O O O O O O O Lu O Lu Lu Sn", "tags": "011100011011011010010101011011011011110001000101111110110001100010011101221111111222212112211211212112111122122121222221122211212222211122112121111111111111111111111", "positions_angstrom": [[1.367, 3.552, 9.336], [1.362, 5.223, 11.165], [6.972, 4.738, 9.838], [1.509, 0.566, 16.996], [2.68, 0.043, 7.541], [1.785, 3.06, 7.84], [7.221, 2.867, 6.225], [4.755, 5.951, 12.978], [8.838, 9.151, 11.436], [1.906, 1.447, 7.773], [6.319, 9.813, 11.761], [3.798, 7.094, 13.616], [5.672, 4.278, 8.928], [4.618, 4.351, 16.958], [3.926, 8.67, 10.995], [3.459, 10.0, 8.887], [2.318, 7.008, 13.022], [0.466, 3.497, 6.915], [2.461, 7.602, 8.867], [8.645, 2.582, 11.352], [6.526, 1.433, 5.824], [1.054, 6.273, 12.328], [8.234, 2.994, 7.577], [7.648, 10.112, 10.82], [9.153, 5.465, 6.847], [6.388, 5.987, 12.706], [7.855, 1.909, 14.259], [6.089, 9.77, 7.058], [8.282, 1.067, 10.921], [4.694, 9.569, 12.118], [8.081, 5.749, 9.166], [10.517, 9.046, 11.217], [10.185, 3.028, 11.223], [5.876, 3.805, 6.438], [1.991, 3.481, 17.423], [0.184, 7.487, 11.714], [6.453, 5.45, 11.191], [1.193, 3.611, 10.917], [10.291, 7.312, 8.16], [7.688, 7.738, 7.636], [4.943, 3.433, 7.749], [8.244, 2.775, 12.906], [8.811, 6.591, 7.968], [9.366, 3.856, 6.695], [3.839, 0.305, 6.394], [4.11, 0.465, 12.608], [5.399, 0.698, 6.79], [2.242, 2.772, 11.741], [0.334, 5.285, 13.467], [8.932, 7.544, 14.841], [4.462, 8.552, 13.382], [3.55, 3.069, 17.131], [1.238, 4.176, 14.468], [5.242, 8.067, 8.848], [7.107, 7.41, 12.749], [3.244, 9.796, 19.012], [3.756, 8.474, 9.419], [8.5, 3.417, 5.306], [6.584, 8.789, 8.225], [0.279, 4.532, 15.761], [3.918, 6.798, 15.207], [1.533, 9.385, 7.245], [3.312, 3.668, 7.538], [7.314, 9.8, 9.274], [6.84, 5.027, 13.961], [0.505, 9.265, 9.638], [5.182, 1.82, 7.98], [3.272, 7.246, 16.636], [7.745, 3.444, 10.354], [1.841, 9.853, 15.939], [1.046, 8.33, 8.424], [0.734, 10.13, 12.112], [8.556, 9.737, 22.888], [5.058, 0.672, 24.415], [0.97, 2.555, 14.394], [1.407, 0.185, 19.018], [4.937, 6.967, 20.306], [5.216, 5.454, 18.828], [10.22, 6.74, 18.544], [5.016, 1.761, 20.591], [10.244, 2.84, 20.26], [10.304, 5.605, 22.606], [1.552, 4.486, 22.892], [3.306, 0.349, 22.603], [3.304, 5.596, 22.597], [1.471, 9.442, 20.79], [10.306, 0.354, 22.595], [3.871, 2.305, 15.739], [1.403, 5.295, 18.661], [6.806, 7.072, 23.988], [1.554, 0.671, 24.416], [3.318, 4.803, 19.172], [5.087, 0.363, 19.055], [1.552, 3.113, 24.366], [6.897, 4.227, 18.749], [3.909, 2.143, 18.438], [5.051, 3.114, 24.37], [9.701, 7.9, 16.754], [3.304, 3.07, 22.41], [5.038, 9.488, 20.807], [6.846, 2.823, 20.293], [8.553, 5.925, 24.422], [8.594, 9.424, 20.706], [1.39, 4.228, 20.668], [1.743, 6.985, 20.006], [8.594, 1.628, 20.585], [10.305, 8.328, 22.409], [6.805, 8.326, 22.405], [6.781, 7.988, 20.362], [10.306, 7.075, 23.994], [5.055, 5.923, 24.411], [8.588, 6.895, 20.462], [10.306, 3.078, 22.408], [8.598, 4.194, 20.703], [3.306, 7.07, 23.985], [3.305, 8.322, 22.401], [10.307, 1.821, 23.99], [6.807, 0.353, 22.598], [6.806, 1.819, 23.993], [3.362, 3.072, 20.303], [8.676, 2.714, 15.442], [8.556, 0.671, 24.416], [1.555, 9.736, 22.887], [3.306, 1.819, 23.994], [10.372, 7.984, 20.286], [5.185, 4.262, 20.692], [8.555, 8.366, 24.362], [3.334, 8.25, 20.349], [5.054, 8.364, 24.359], [8.557, 3.113, 24.364], [5.055, 4.482, 22.891], [6.806, 5.601, 22.6], [8.556, 4.488, 22.894], [10.388, 9.323, 18.76], [5.159, 10.38, 17.08], [6.895, 1.417, 18.775], [1.558, 8.365, 24.36], [5.057, 9.736, 22.887], [8.568, 5.994, 16.808], [8.486, 0.145, 19.069], [1.557, 5.924, 24.417], [10.108, 1.427, 18.575], [6.8, 3.074, 22.413], [1.998, 6.414, 17.102], [8.373, 9.223, 17.199], [6.285, 8.557, 17.028], [2.596, 10.509, 14.7], [6.659, 9.438, 18.996], [7.858, 8.905, 13.838], [8.848, 5.141, 14.921], [0.127, 2.504, 16.577], [4.519, 7.153, 17.67], [6.335, 9.232, 15.02], [8.358, 0.354, 13.984], [2.793, 4.487, 14.372], [10.13, 4.101, 18.578], [2.931, 8.81, 16.536], [6.857, 6.808, 18.626], [6.231, 2.052, 14.493], [0.506, 8.99, 15.736], [4.854, 4.04, 14.75], [1.659, 1.765, 20.207], [1.957, 1.091, 12.94], [4.812, 0.422, 15.042], [8.52, 5.495, 18.845]]}, "run_times": ["melt and quench of 2 cells with the learned potential PET-MAD, 64 runs (165 atoms): 3,863 to 7,156 s each on 4 vCPUs (AMD EPYC).", "r²SCAN relaxation, 128 runs (165 atoms): 141 to 1,082 s each on 16 vCPUs (AMD EPYC, Intel Xeon).", "HSE06 single point, 4 runs (165 atoms): 471 to 678 s each on 16 vCPUs (AMD EPYC)."]}